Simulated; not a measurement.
{"formula": "NaLi2VSe4", "space_group": "I-42m", "property": "relaxed structure and formation energy", "method": {"name": "r²SCAN+rVV10", "program": "dft"}, "notes": ["A learned potential took the relaxation's first steps, and DFT finished it. No distortion of lower symmetry was looked for, except any that an order of spins or orbitals brings, so the crystal may be unstable against one.", "The hull is built from a list of measured and predicted phases of these elements, in the same method. Most of those were relaxed by a learned potential and then loosely by DFT, which in a few left the potential's cell as it was.", "In our tests the cohesive energies of 22 transition metals missed by 0.4 eV per atom on average, and a compound carries its elements' errors in proportion.", "The formation energy is relative to bcc Na, bcc Li, bcc V and trigonal Se.", "Our list of phases has no other structure of this formula, so none was compared.", "The gap in r²SCAN+rVV10 is typically 20 to 30% too narrow, by our tests."], "values": {"formation_energy_eV_per_atom": -1.049, "energy_above_hull_meV_per_atom": 62, "cohesive_energy_eV_per_atom": 3.56, "band_gap_eV": 1.26, "gap_is_direct": false, "least_direct_gap_eV": 1.5, "density_g_per_cm3": 3.4, "volume_Å3_per_atom": 24.65, "magnetic_order": "none", "dimensions_of_bonding": 3, "is_polar": false, "nearest_neighbours_Å": {"V–Se": 2.28, "Li–Se": 2.55, "Na–Se": 2.94}, "neighbours": {"Na": "4 Se at 2.94 Å [NaSe₄, with angles of 101 and 128°]", "Li": "4 Se at 2.55 Å [LiSe₄, with angles of 101 and 128°]", "V": "4 Se at 2.28 Å [VSe₄ tetrahedron]", "Se": "1 V at 2.28 Å, 2 Li at 2.55 Å and 1 Na at 2.94 Å"}, "lowest_mixture_of_other_formulas": [{"formula": "NaV2Se4", "space_group": "C2/m", "share_of_atoms": 0.438, "formation_energy_eV_per_atom": -1.032, "structure_is_from": "Alexandria"}, {"formula": "Li2Se", "space_group": "Fm-3m", "share_of_atoms": 0.375, "formation_energy_eV_per_atom": -1.42, "structure_is_from": "the Materials Project"}, {"formula": "Na2Se3", "space_group": "Pnma", "share_of_atoms": 0.104, "formation_energy_eV_per_atom": -0.809, "structure_is_by_analogy": true}, {"formula": "NaSe3", "space_group": "C2/c", "share_of_atoms": 0.083, "formation_energy_eV_per_atom": -0.513, "structure_is_by_analogy": true}], "energy_above_that_mixture_meV_per_atom": 62}, "structure": {"cell": {"a": 6.39, "c": 9.657}, "sites": [["Na", "2a", 0, 0, 0], ["Li", "4d", 0, 0.5, 0.25], ["V", "2b", 0, 0, 0.5], ["Se", "8i", 0.2075, 0.2075, 0.3666]], "relaxed_in": "r²SCAN+rVV10", "before_relaxation": {"source": "a calculated one from the Alexandria database", "space_group": "I-42m", "cell": {"a": 6.365, "c": 10.285}, "sites": [["Na", "2a", 0, 0, 0], ["Li", "4d", 0, 0.5, 0.25], ["V", "2b", 0, 0, 0.5], ["Se", "8i", 0.208, 0.208, 0.3706]]}}, "notes_on_the_results": {"notes": ["Through its 4 Se, Na shares corners with 8 Li and 4 V. Through its 4 Se, Li shares corners with 4 Na, 4 Li (Li–Se–Li 124°) and 4 V. Through its 4 Se, V shares corners with 4 Na and 8 Li.", "No moments survive from a start with parallel spins.", "The band gap is indirect, from the zone-boundary point k = (0.5, 0.5, 0) to the zone-boundary point k = (0, 0, 1). The least direct gap lies at a point near k = (0.14, 0, 1). Here k is in the reciprocal axes of the conventional cell."], "on_the_method": {"known_error": "On compounds with a large volume per atom in our tests, it missed measured formation enthalpies by 0.06 eV per atom and volumes by 1.7% on average. Its competing phases and elements may have used any of our builds. Put on one zero, their energies agreed within 0.13 meV per atom in nine of ten, but about one magnetic run in fifty ended in another state."}}, "run_times": {"relaxation_and_ground_state": ["The learned potential PET-OMat, first guess at the structure, which DFT may not use (8 atoms): 9 s on 4 vCPUs (Intel Xeon).", "r²SCAN+rVV10 single point, 2 runs (8 atoms): 13 s (200 k-points) and 20 s (75 k-points, spin-polarised) on 4 vCPUs (Intel Xeon).", "r²SCAN+rVV10 relaxation (8 atoms, 75 k-points, 7 steps): 18 s on 4 vCPUs (Intel Xeon).", "r²SCAN+rVV10 single point with band energies, 3 runs (8 atoms, 75 k-points): from 17 s (bands at 21 k-points) to 26 s (bands at 60 k-points) on 4 vCPUs (Intel Xeon), summing to 68 s.", "Together these used 8.5 vCPU-minutes."]}}